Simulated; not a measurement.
{"formula": "Be4H7Cl", "space_group": "Pmn2_1", "property": "effective masses", "method": {"name": "r²SCAN without spin–orbit coupling or phonons, as the bare bands' conductivity masses, averaged over each edge's carriers at 300 K", "program": "The DFT code and BoltzTraP2 26.3.1", "known_error": "We have no test on bands as narrow as its holes', whose masses depend strongly on the functional, and whose real carriers often hop as small polarons, while in our tests the electrons' masses of 12 semiconductors were 8% off HSE06's."}, "notes": ["A carrier's mass is the harmonic mean over directions.", "The distance to the next band is the least at one k-point, among the states within 0.1 eV of the edge.", "Coordinates of k are in the reciprocal axes of the conventional cell.", "The remaining notes are on the crystal's structure and ground state.", "The gap in r²SCAN is typically 20 to 30% too narrow, by our tests."], "values": {"electron_mass_mₑ": 0.67, "electron_masses_by_direction_mₑ": {"along a": 0.45, "along b": 0.76, "along c": 1.1}, "electron_density_of_states_mass_mₑ": 1.1, "effective_density_of_conduction_states_at_300_K_per_cm3": 2.9e+19, "conduction_bottom_at": "zone-boundary point k = (0.5, 0.5, 0.5)", "distance_to_the_next_conduction_band_eV": 0.0, "hole_mass_mₑ": 4.2, "hole_masses_by_direction_mₑ": {"along b": 1.9, "along a": 7.3, "along c": 20}, "hole_density_of_states_mass_mₑ": 9.8, "effective_density_of_valence_states_at_300_K_per_cm3": 7.7e+20, "valence_top_at": "near k = (0, 0.5, 0.38)", "distance_to_the_next_valence_band_eV": 0.0}, "structure": {"cell": {"a": 11.802, "b": 4.658, "c": 4.25}, "sites": [["Be", "4b", 0.0934, 0.0046, 0], ["Be", "4b", 0.2468, 0.6669, 0.2916], ["H", "2a", 0, 0.8613, 0.838], ["H", "4b", 0.1437, 0.8002, 0.2046], ["H", "4b", 0.1643, 0.1274, 0.7657], ["H", "4b", 0.2234, 0.5807, 0.6094], ["Cl", "2a", 0, 0.2842, 0.2526]], "relaxed_in": "r²SCAN", "starting_structure": "a calculated one from the Alexandria database"}, "ground_state": {"method": "r²SCAN", "program": "dft", "energy_above_hull_meV_per_atom": 29, "magnetic_order": "none"}, "notes_on_the_results": {"notes": ["Two bands meet at the conduction bottom, to within 5 meV."]}, "run_times": {"this_property": ["r²SCAN single point with band energies, 6 runs (24 atoms, 40 k-points): from 7 s (bands at 54 k-points) to 21 s (bands at 320 k-points) on 16 vCPUs, summing to 77 s.", "r²SCAN single point with band energies (24 atoms, 40 k-points, bands at 1 k-point): 5 s on 4 vCPUs (AMD EPYC).", "BoltzTraP2, band interpolation and Boltzmann transport (24 atoms, 7 bands, 621 irreducible k-points): 19 s on 4 vCPUs (AMD EPYC).", "Together these used 22 vCPU-minutes."]}}